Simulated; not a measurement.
{"formula": "CaLa3Pd12", "space_group": "P4/mmm", "property": "electric field gradients and quadrupole couplings", "method": {"name": "r²SCAN", "program": "dft", "known_error": "In our tests on 74 crystals, 83 quadrupole couplings of various elements lay typically 10% from the measured ones, and within 25% four times in five, though small ones can be far off."}, "caution": "Some of these results are doubtful; see the notes after them.", "structure": {"cell": {"a": 4.185, "c": 16.63}, "sites": [["Ca", "1a", 0, 0, 0], ["La", "1b", 0, 0, 0.5], ["La", "2g", 0, 0, 0.2447], ["Pd", "1c", 0.5, 0.5, 0], ["Pd", "1d", 0.5, 0.5, 0.5], ["Pd", "2h", 0.5, 0.5, 0.2484], ["Pd", "4i", 0, 0.5, 0.1216], ["Pd", "4i", 0, 0.5, 0.3738]], "relaxed_in": "r²SCAN", "starting_structure": "a calculated one from the Alexandria database"}, "values": {"sites": null}, "ground_state": {"method": "r²SCAN", "program": "dft", "energy_above_hull_meV_per_atom": 16, "magnetic_order": "none"}, "notes_on_the_results": {"notes": ["The gradients are for atoms at rest. Vzz is the tensor's principal value of largest size, in 10²¹ V/m², and η its asymmetry. C_Q is the size of eQVzz/h, for ¹³⁹La, which has spin 7/2 and Q = +206 mb (Stone, IAEA, INDC(NDS)-0833, 2021). A site's number counts its element's sites in the structure's order. None is given as a value, since a gradient at La didn't settle.", "The gradient at La1 didn't settle, since its Vzz of about +0.07 changes by 0.14 on a coarser mesh of k-points.", "At La2, Vzz = −0.67 along c and η = 0, so ¹³⁹La has C_Q = 3.33 MHz and its highest NQR line at 0.714 MHz. A coarser mesh of k-points changes it by 12%.", "Vzz at other sites: Ca +0.11, Pd1 −8.42, Pd2 −12.9, Pd3 −13.6, Pd4 −12.1, Pd5 −12.5.", "At another element's site that isn't called unsure, a coarser mesh of k-points may change the gradient by up to a quarter, or by 0.04 × 10²¹ V/m² where it is small."]}, "run_times": {"this_property": ["r²SCAN single point with electric field gradients (16 atoms, 676 k-points): 20 s on 16 vCPUs (AMD EPYC).", "r²SCAN single point with electric field gradients (16 atoms, 288 k-points): 32 s on 4 vCPUs (AMD EPYC).", "Together these used 7.5 vCPU-minutes."]}}